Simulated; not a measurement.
{"formula": "Cs2Ba3(P2O7)2", "space_group": "P2_12_12_1", "property": "the gap, split-off energies, and Rashba and valley splittings of an insulator", "method": {"name": "a study of the band edges with spin–orbit coupling, starting from the crystal as relaxed in r²SCAN", "program": "dft", "settings": {"functional": "r2SCAN"}, "run_in": "r²SCAN with spin–orbit coupling", "as_run": ["The DFT code calculated the crystal again in r²SCAN with spin–orbit coupling, self-consistently and with no atom moved."], "in_general": "The DFT code finds the band edges self-consistently with spin–orbit coupling, on the ground state's structure. A Rashba or other linear coefficient is half the slope at which the spins' branches part, from where time reversal joins them. In r²SCAN, split-off energies lie typically 5% under the measurements in Carrier and Wei (arXiv:cond-mat/0403409). One giant Rashba splitting matches Sakano's photoemission (arXiv:1205.3005). The gaps are too narrow. The DFT code gives the levels and spins. Our own scripts take their differences and slopes, and take the crystal field out of a split-off energy by Hopfield's model."}, "notes": ["The DFT code calculated the crystal again in r²SCAN with spin–orbit coupling, self-consistently and with no atom moved."], "values": {"band_gap_with_spin–orbit_coupling_in_r²SCAN_in_eV": 5.53, "split-off_energy_of_the_valence_edge_in_r²SCAN_in_eV": null, "spin_splitting_at_the_valence_edge_in_r²SCAN_in_meV": 0, "linear_coefficient_of_the_valence_edge's_spin_splitting_in_r²SCAN_in_eV_Å": null, "share_of_Rashba's_pattern_in_the_valence_edge's_spins_in_r²SCAN_in_%": null, "share_of_the_valence_edge's_spins_on_one_axis_in_r²SCAN_in_%": null, "overall_share_of_the_valence_edge's_spins_on_one_axis_in_r²SCAN_in_%": null, "split-off_energy_of_the_conduction_edge_in_r²SCAN_in_eV": null, "spin_splitting_at_the_conduction_edge_in_r²SCAN_in_meV": 0, "linear_coefficient_of_the_conduction_edge's_spin_splitting_in_r²SCAN_in_eV_Å": 0.0, "share_of_Rashba's_pattern_in_the_conduction_edge's_spins_in_r²SCAN_in_%": 0, "share_of_the_conduction_edge's_spins_on_one_axis_in_r²SCAN_in_%": null, "overall_share_of_the_conduction_edge's_spins_on_one_axis_in_r²SCAN_in_%": null, "valley_splitting_of_the_valence_edge_in_r²SCAN_in_meV": 0}, "structure": {"cell": {"a": 9.017, "b": 9.641, "c": 18.807}, "sites": [["Cs", "4a", 0.0825, 0.1936, 0.127], ["Cs", "4a", 0.2288, 0.6663, 0.8285], ["Ba", "4a", 0.0644, 0.0309, 0.508], ["Ba", "4a", 0.0842, 0.1464, 0.8854], ["Ba", "4a", 0.2501, 0.6671, 0.1631], ["P", "4a", 0.0197, 0.8731, 0.0109], ["P", "4a", 0.1058, 0.9564, 0.714], ["P", "4a", 0.1195, 0.9558, 0.2951], ["P", "4a", 0.2153, 0.5902, 0.4936], ["O", "4a", 0.0034, 0.4832, 0.7254], ["O", "4a", 0.0318, 0.3076, 0.5585], ["O", "4a", 0.0361, 0.4877, 0.2299], ["O", "4a", 0.0463, 0.7649, 0.0681], ["O", "4a", 0.0886, 0.8145, 0.6809], ["O", "4a", 0.1139, 0.0735, 0.6598], ["O", "4a", 0.1162, 0.7156, 0.5045], ["O", "4a", 0.1173, 0.4655, 0.458], ["O", "4a", 0.1475, 0.9936, 0.3728], ["O", "4a", 0.1451, 0.9767, 0.0012], ["O", "4a", 0.1661, 0.3898, 0.9369], ["O", "4a", 0.1761, 0.8095, 0.2803], ["O", "4a", 0.2202, 0.4657, 0.0626], ["O", "4a", 0.2284, 0.0584, 0.2499]], "relaxed_in": "r²SCAN", "starting_structure": "a measured one from the Crystallography Open Database"}, "notes_on_the_results": {"notes": ["Band gap with the coupling: 5.53 eV, indirect, from the zone-boundary point k = (0, 0, 0.5) to Γ, against 5.53 eV without it. At the conduction edge's k-point the direct gap is only 1.2 meV wider. Here k is in the reciprocal axes of the conventional cell.", "Without the coupling, neither edge is a threefold level that lies clear of the other bands, so no split-off energy is given.", "Spins at the valence edge: the band's two branches lie within 1 meV of each other. At the zone-boundary point k = (0, 0, 0.5) the level is fourfold, or nearly, so no one linear coefficient describes it.", "Spins at the conduction edge: the band's two branches lie within 1 meV of each other. Near Γ they have no splitting that is linear in k, or one with a coefficient under 0.05 eV Å."]}, "run_times": {"this_calculation": ["r²SCAN+SOC single point with band energies (92 atoms, 8 k-points, with a search for the band edges over many further k-points): 64 min on 16 vCPUs (Intel Xeon)."]}}